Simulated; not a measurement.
{"formula": "NbRu", "space_group": "P4/mmm", "property": "magnetic ordering temperature, exchange couplings and magnons", "method": {"name": "r²SCAN linear response, with a classical Monte Carlo", "program": "The DFT code and UppASD 6.0.2"}, "notes": ["The spins are turned slightly, with all the electrons free to relax, and the energy is mapped on E = −Σ J e·e over pairs of unit vectors, so a positive J favours parallel spins.", "The Curie–Weiss temperature is much rougher than an ordering temperature, and can have the wrong sign where couplings compete.", "A coupling's neighbours are the number of such pairs that an atom of its first site has, on average."], "caution": "Some of these results are doubtful; see the notes after them.", "values": {"curie_temperature_K": 113, "mean_field_temperature_K": 140, "curie_weiss_temperature_K": 140, "model_keeps_the_order": true, "magnon_bandwidth_meV": 250, "mean_spins_with_what_they_induce_μB": {"Ru": 0.43}, "chief_couplings": [{"pair": "Ru–Ru", "distance_Å": 3.05, "neighbours": 2, "J_meV": 1.68}, {"pair": "Ru–Ru", "distance_Å": 3.22, "neighbours": 4, "J_meV": 5.06}, {"pair": "Ru–Ru", "distance_Å": 4.43, "neighbours": 8, "J_meV": -0.26}, {"pair": "Ru–Ru", "distance_Å": 4.55, "neighbours": 4, "J_meV": 0.28}, {"pair": "Ru–Ru", "distance_Å": 6.44, "neighbours": 4, "J_meV": 2.07}, {"pair": "Ru–Ru", "distance_Å": 7.13, "neighbours": 8, "J_meV": 0.21}, {"pair": "Ru–Ru", "distance_Å": 9.66, "neighbours": 4, "J_meV": 0.67}]}, "structure": {"cell": {"a": 3.22, "c": 3.05}, "sites": [["Nb", "1a", 0, 0, 0], ["Ru", "1d", 0.5, 0.5, 0.5]], "relaxed_in": "r²SCAN", "starting_structure": "a calculated one from the Materials Project"}, "ground_state": {"method": "r²SCAN", "program": "dft", "energy_above_hull_meV_per_atom": 94, "magnetic_order": "ferromagnetic"}, "notes_on_the_results": {"notes": ["In this calculation it is a metal.", "All of one atom's couplings add up to: Ru +36.3 meV. The model fades them out between 12 and 24 Å, and each sum is of the faded ones, though the chief couplings are given whole.", "In the model this order is stable against every small turn, so no spiral, canting or other order lies lower.", "Moments this small change their size as they turn, which the model leaves out, so the temperatures may be wrong by a factor of two or more.", "The magnons are from linear spin-wave theory without anisotropy, and the stiffness D of ħω = Dq² is 552 meV Å², the geometric mean of three principal values that run from 120 to 1200. That is an exchange stiffness A of 3.0 pJ/m. But the long waves depend too much on distant couplings for that to be given as a value. The higher magnons would be broadened by the electrons' spin flips. The model holds these small moments at a fixed size, so its magnons may be far off.", "The response is on a k-mesh of 784 points, with a smearing of 0.1 eV.", "A metal's distant couplings converge slowly. In our test on 142 metals of up to 16 atoms, by the force theorem, a k-mesh 1.5 times as fine, with the couplings faded out by 36 Å, changed the mean-field temperature by a median 1%. It changed those stiffnesses and magnon speeds that we would give as values by a median 3%, and one in ten by over 14%, and it reversed the order's stability against small turns in 9 of the metals.", "The remaining notes are on the crystal's structure and ground state.", "The crystal's relaxation began in space group Pm-3m with 2 atoms in the primitive cell, and didn't keep that symmetry.", "The crystal lies 94 meV per atom above another structure of this formula, one built by analogy with a form of Nb₅VRu₆, in space group Immm.", "DFT often gives a metal weak moments that the real one lacks, so this one's may not be real.", "The ground state leaves out spin–orbit coupling, which is strong on Ru, and can change or remove the moments, and with them the order and any gap."]}, "run_times": {"this_property": ["r²SCAN single point (8 atoms, 144 k-points, spin-polarised, light settings): 18 s on 4 vCPUs (AMD EPYC).", "r²SCAN single point with exchange couplings (8 atoms, 784 k-points, spin-polarised): 13 min on 8 vCPUs (Intel Xeon).", "UppASD, classical Heisenberg Monte Carlo temperature scan with the model's ground state and spin waves (4 spins and 3,660 couplings per cell, supercells of some thousands of spins): 14 min on 4 vCPUs (AMD EPYC).", "Together these used 2.7 vCPU-hours."]}}